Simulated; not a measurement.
{"formula": "Mg3Au4In", "space_group": "P4/mmm", "property": "orbital make-up of the electronic states", "method": {"name": "r²SCAN, with Löwdin's projections of the states", "program": "our DFT code", "known_error": "In our tests on 61 crystals, our DFT code and VASP agreed within 0.05 eV on a centre and 1 point on a share nine times in ten, but another choice of orbitals often changes a share by 10 to 60% of itself, and typically moves a centre by 0.1 eV, or by 0.3 for an early metal's d and 0.7 for a metal's p."}, "notes": ["Our DFT code projects the states on free atoms' orbitals, made orthogonal by Löwdin's method, and our own script averages over energy, so counts and shares are approximate.", "A shell's centre is the mean energy of the middle 80% of its filled states, over all its element's atoms, and its marks are the means around their 10% and 90% points. Its count includes its share of the bonds, so a formally empty shell has one too.", "Energies are from the Fermi level, and states are counted down to −12 eV, or −17 for In 5s and In 5p. A shell may have gaps between its marks, so its centre is a mean and needn't be a level. Weight in a distant band can pull a mark far out, and the centre too.", "Densities of states are of both spins, and are converged to about 5%, except beside narrow peaks and in dips. Those at the Fermi level are averaged over about 0.1 eV, so beside a steep edge they take in its tail.", "These states are calculated without spin–orbit coupling, which would split Au 5d and In 5p."], "caution": "Some of these results are doubtful; see the notes after them.", "structure": {"cell": {"a": 4.657, "c": 6.664}, "sites": [["Mg", "1a", 0, 0, 0], ["Mg", "1b", 0, 0, 0.5], ["Mg", "1c", 0.5, 0.5, 0], ["Au", "4i", 0, 0.5, 0.2393], ["In", "1d", 0.5, 0.5, 0.5]], "relaxed_in": "r²SCAN", "starting_structure": "a calculated one from the Alexandria database"}, "values": {"filled_shells": {"Au 5d": {"electrons_per_atom": 9.8, "centre_eV": -5.1, "lower_mark_eV": -6.2, "upper_mark_eV": -3.9}, "In 5s": {"electrons_per_atom": 1.5, "centre_eV": -6.13, "lower_mark_eV": -9.1, "upper_mark_eV": -1.2}, "In 5p": {"electrons_per_atom": 2.9, "centre_eV": -3.81, "lower_mark_eV": -7.2, "upper_mark_eV": -0.6}}, "states_at_the_fermi_level_per_eV_per_atom": 0.25, "mean_states_per_eV_per_atom_in_ranges_from_the_fermi_level": {"−1.5 to 0 eV": 0.27, "−0.3 to 0 eV": 0.25, "0 to 0.3 eV": 0.25, "0 to 1.5 eV": 0.26}, "shares_at_the_fermi_level_percent": {"In 5p": 22, "Au 5d": 10, "In 5s": 5, "the rest": 63}, "states_at_the_fermi_level_per_eV_per_atom_of_its_element": {"Au 5d": 0.051, "In 5s": 0.09, "In 5p": 0.44}}, "ground_state": {"method": "r²SCAN", "program": "our DFT code", "energy_above_hull_meV_per_atom": 15, "magnetic_order": "none"}, "notes_on_the_results": {"notes": ["Within 1.5 eV of the Fermi level the density of states, per eV and atom and averaged over about 0.1 eV, is highest (0.30) at −1.35 eV. Within 1.5 eV of the Fermi level it is lowest (0.24) at +1.05 eV.", "The rest of the states lies in shells that aren't named, such as most elements' outer s, or in no orbital, as between the atoms. At the Fermi level it is so large that the named shells are a poor description. Most metals' empty p shells aren't projected on, so their neighbours' counts and shares take in part of that weight."]}, "run_times": {"this_property": ["Our DFT code, r²SCAN single point with density of states (8 atoms, 384 k-points, 1,960-point k-mesh for the density of states): 16 s on 16 vCPUs (AMD EPYC)."]}}